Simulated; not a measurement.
{"formula": "C4H6N2O", "space_group": "Fdd2", "property": "effective masses", "method": {"name": "r²SCAN+rVV10 without spin–orbit coupling or phonons, as the bare bands' conductivity masses, averaged over each edge's carriers at 300 K", "program": "The DFT code and BoltzTraP2 26.3.1", "known_error": "We have no test on crystals of molecules or on bands as narrow as its electrons', whose masses depend strongly on the functional, and whose real carriers often hop as small polarons."}, "notes": ["A carrier's mass is the harmonic mean over directions.", "The distance to the next band is the least at one k-point, among the states within 0.1 eV of the edge.", "The remaining notes are on the crystal's structure and ground state.", "In a crystal of molecules, the gap in r²SCAN+rVV10 was typically 35 to 45% narrower than by G₀W₀ in our tests."], "structure": {"cell": {"a": 11.741, "b": 16.549, "c": 9.431}, "sites": [["C", "16b", -0.0017, 0.1847, 0], ["C", "16b", 0.0412, 0.1854, 0.5501], ["C", "16b", 0.0818, 0.1005, 0.5535], ["C", "16b", 0.0801, 0.2517, 0.4744], ["H", "16b", 0.0486, 0.0669, 0.4625], ["H", "16b", 0.0537, 0.0701, 0.6501], ["H", "16b", 0.1184, 0.3279, 0.1636], ["H", "16b", 0.0756, 0.3474, 0.7976], ["H", "16b", 0.1048, 0.4336, 0.3894], ["H", "16b", 0.0962, 0.0043, 0.1564], ["O", "16b", 0.0025, 0.1114, 0.9573], ["N", "16b", 0.0525, 0.2927, 0.1224], ["N", "16b", 0.0791, 0.2151, 0.0882]], "relaxed_in": "r²SCAN+rVV10", "starting_structure": "a measured one from the Crystallography Open Database"}, "values": {"electron_mass_mₑ": 6.4, "electron_masses_by_direction_mₑ": {"along c": 3.6, "along b": 7.4, "along a": 17}, "electron_density_of_states_mass_mₑ": 11, "effective_density_of_conduction_states_at_300_K_per_cm3": 8.9e+20, "conduction_bottom_at": "Γ", "distance_to_the_next_conduction_band_eV": 0.0, "hole_mass_mₑ": 2.9, "hole_masses_by_direction_mₑ": {"along b": 2.1, "along c": 3.5, "along a": 3.8}, "hole_density_of_states_mass_mₑ": 2.8, "effective_density_of_valence_states_at_300_K_per_cm3": 1.2e+20, "valence_top_at": "Γ", "distance_to_the_next_valence_band_eV": 0.15}, "ground_state": {"method": "r²SCAN+rVV10", "program": "dft", "energy_above_hull_meV_per_atom": 198, "magnetic_order": "none"}, "notes_on_the_results": {"notes": ["The remaining notes are on the crystal's structure and ground state.", "Its volume ends 7% smaller than in the measured structure from which it began. The calculation leaves out thermal and zero-point expansion.", "Another structure of this formula, in space group C2/c, made of separate C₄H₆ON₂ molecules whose atoms are bonded differently, lies 5 meV per atom below the crystal."]}, "run_times": {"this_property": ["r²SCAN+rVV10 single point with band energies, 6 runs (52 atoms, 3×3×3 k-mesh): from 8 s (bands at 1 k-point) to 67 s (bands at 320 k-points) on 16 vCPUs, summing to 3.8 min.", "BoltzTraP2, band interpolation and Boltzmann transport (52 atoms, 8 bands, 283 irreducible k-points): 5 s on 4 vCPUs (AMD EPYC).", "Together these used 62 vCPU-minutes."]}}